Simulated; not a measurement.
{"formula": "Li2Ca2Si5O13", "space_group": "P-1", "property": "band gap", "method": {"name": "HSE06, without phonons or spin–orbit coupling, but for the values that name the coupling", "program": "dft"}, "notes": ["Coordinates of k are in the reciprocal axes of the conventional cell."], "values": {"band_gap_eV": 6.71, "gap_type": "indirect, but nearly direct", "valence_top_at": "zone-boundary point k = (0, 0, 0.5)", "conduction_bottom_at": "Γ", "least_direct_gap_eV": 6.72, "least_direct_gap_at": "Γ", "band_gap_with_spin_orbit_eV": 6.71}, "structure": {"cell": {"a": 7.506, "b": 7.746, "c": 10.197, "alpha": 83.34, "beta": 68.76, "gamma": 75.87}, "sites": [["Li", "2i", 0.1641, 0.406, 0.248], ["Li", "2i", 0.1808, 0.0759, 0.3646], ["Ca", "2i", 0.0237, 0.1678, 0.105], ["Ca", "2i", 0.4504, 0.8558, 0.8925], ["Si", "2i", 0.1481, 0.2289, 0.7631], ["Si", "2i", 0.2167, 0.6909, 0.5392], ["Si", "2i", 0.2636, 0.7665, 0.2353], ["Si", "2i", 0.3162, 0.4504, 0.9087], ["Si", "2i", 0.3661, 0.2997, 0.4601], ["O", "2i", 0.0267, 0.7629, 0.6691], ["O", "2i", 0.0737, 0.6917, 0.2434], ["O", "2i", 0.1588, 0.059, 0.8682], ["O", "2i", 0.1975, 0.3958, 0.8161], ["O", "2i", 0.2194, 0.8229, 0.3979], ["O", "2i", 0.2198, 0.4961, 0.4935], ["O", "2i", 0.2534, 0.661, 0.9262], ["O", "2i", 0.2786, 0.3283, 0.0515], ["O", "2i", 0.2941, 0.1768, 0.6034], ["O", "2i", 0.2968, 0.9427, 0.1386], ["O", "2i", 0.3497, 0.2232, 0.3282], ["O", "2i", 0.413, 0.6847, 0.5698], ["O", "2i", 0.4478, 0.6, 0.1885]], "relaxed_in": "r²SCAN", "starting_structure": "a calculated one from the Materials Project"}, "ground_state": {"method": "r²SCAN", "program": "dft", "energy_above_hull_meV_per_atom": 5, "band_gap_eV": 5.58, "magnetic_order": "none"}, "notes_on_the_results": {"notes": ["Spin–orbit coupling doesn't change the gap in r²SCAN on this structure, and so is taken not to change HSE06's."], "on_the_method": {"known_error": "In our tests on 19 crystals other than halides to which it gave over 6 eV, HSE06 missed the measured gap, mostly an edge of absorption, by 0.65 eV on average, and was usually too narrow."}}, "run_times": {"this_property": ["HSE06 single point with band energies (44 atoms, 12 k-points, bands at 6 k-points): 44 s on 16 vCPUs (AMD EPYC).", "r²SCAN+SOC single point with band energies (44 atoms, 18 k-points, with a search for the band edges over many further k-points): 49 s on 16 vCPUs (AMD EPYC).", "Together these used 25 vCPU-minutes.", "Of these, the runs added for a study of the band edges with spin–orbit coupling (methods run: r²SCAN+SOC) used 13 vCPU-minutes.", "A calculation may also rest on runs that weren't added for it."]}}